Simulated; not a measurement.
{"formula": "Cu3MgFe2O8", "space_group": "R-3m", "property": "magnetic ground state among collinear orders", "method": {"name": "r²SCAN+U (U = 3 eV on Cu and 2.5 eV on Fe)", "program": "dft", "known_error": "On oxides and halides with a U in our tests, it told rightly whether a magnet has a net moment or is an antiferromagnet in 158 of 184, missed measured ordered moments by 0.3 μB on average, and gave an order to 10 of 11 that really have none. Its competing phases and elements may have used one too. Put on one zero, their energies agreed within 0.13 meV per atom in nine of ten, but about one magnetic run in fifty ended in another state."}, "notes": ["The moments are spins alone, and a site's is that within a sphere whose radius is about 0.4 of its atom's shortest bond.", "A label such as O1 counts that element's sites, in the structure's order.", "The polarisation is averaged over about 0.1 eV."], "caution": "Some of these results are doubtful; see the notes after them.", "structure": {"cell": {"a": 5.868, "c": 14.35}, "sites": [["Cu", "9d", 0.5, 0, 0.5], ["Mg", "3a", 0, 0, 0], ["Fe", "6c", 0, 0, 0.3804], ["O", "6c", 0, 0, 0.2496], ["O", "18h", 0.1579, 0.8421, 0.0891]], "relaxed_in": "r²SCAN+U (U = 3 eV on Cu and 2.5 eV on Fe)", "starting_structure": "a calculated one, made by putting other elements into a structure from the Materials Project or the Crystallography Open Database and relaxing it with the learned potential PET-OMat"}, "values": {"magnetic_order": "ferrimagnetic", "kind_of_order_is_decided_in_this_method": true, "net_moment_μB_per_formula_unit": 5.0, "magnetisation_T": 0.41, "site_moments_μB": {"Cu": -0.84, "Fe": 3.71, "O1": -0.2, "O2": -0.08}, "spin_polarisation_at_fermi_level_percent": 100, "whole_band_gap_of_the_insulating_spin_eV": 2.51, "list_of_orders": [{"order": "the ground state's order (spins opposed in none of the Cu–Cu pairs at 2.95 Å, none of the Fe–Fe pairs at 3.39 Å, all of the Cu–Fe pairs at 3.40 Å, all at 3.54 Å and none of the Fe–Fe pairs at 3.69 Å)", "energy_meV_per_magnetic_atom": -161}, {"order": "spins opposed in none of the Cu–Cu pairs at 2.95 Å, none of the Fe–Fe pairs at 3.39 Å, all of the Cu–Fe pairs at 3.40 Å, none at 3.54 Å and all of the Fe–Fe pairs at 3.69 Å", "energy_meV_per_magnetic_atom": -116}, {"order": "spins opposed in 2/3 of the Cu–Cu pairs at 2.95 Å, none of the Fe–Fe pairs at 3.39 Å, 2/3 of the Cu–Fe pairs at 3.40 Å, 2/3 at 3.54 Å and none of the Fe–Fe pairs at 3.69 Å", "energy_meV_per_magnetic_atom": -92}, {"order": "parallel spins", "energy_meV_per_magnetic_atom": 0}]}, "ground_state": {"method": "r²SCAN+U", "program": "dft", "energy_above_hull_meV_per_atom": 60}, "notes_on_the_results": {"notes": ["By their coarse meshes of k-points, the list's energies can be several meV off.", "Spins are parallel out to 2.93 Å, and opposed in all of the Cu–Fe pairs at 3.40 Å and in none of the Fe–Fe pairs at 3.43 Å.", "This is the lowest state found from 11 collinear starts. The list's distances and energies, per Cu or Fe atom, are from rougher runs with fewer k-points, on the structure relaxed from parallel spins. With the two compared states relaxed and with the full k-points, this state lies 180 meV per Cu or Fe atom below parallel spins. The list leaves out further states, from −83 up.", "The electrons with a U may settle in several states, and this is the lowest that a search found in this cell.", "It is a half-metal, with its gap in the minority spin.", "The crystal comes out as a metal with its U, which suits insulators: a U favours moments, and an order of charges or orbitals that would open a gap can be missed."]}}